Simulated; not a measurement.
{"formula": "YbMnGe", "space_group": "P-62m", "property": "relaxed structure and formation energy", "method": {"name": "r²SCAN", "program": "our DFT code", "known_error": "On magnetic metals in our tests, it missed measured formation enthalpies by 0.08 eV per atom and volumes by 2% on average. Its competing phases and elements may have used any of our builds. Put on one zero, their energies agreed within 0.13 meV per atom in nine of ten, but about one magnetic run in fifty ended in another state."}, "notes": ["A learned potential took the relaxation's first steps, and DFT finished it. No distortion of lower symmetry was looked for, except any that an order of spins or orbitals brings, so the crystal may be unstable against one.", "The hull is built from a list of measured and predicted phases of these elements, in the same method. Most of those were relaxed by a learned potential and then loosely by DFT, which in a few left the potential's cell as it was.", "In our tests the cohesive energies of 22 transition metals missed by 0.4 eV per atom on average, and a compound carries its elements' errors in proportion.", "The states at the Fermi level are averaged over about 0.1 eV.", "A label such as Ge1 counts that element's sites, in the structure's order.", "The formation energy is relative to fcc Yb, antiferromagnetic δ-Mn (lower in r²SCAN than its usual form) and diamond Ge.", "A real form can lie above another if it is made at high pressure or temperature. DFT can also misrank two forms, as r²SCAN puts rutile above anatase, and hcp Co above bcc.", "r²SCAN binds trivalent Yb too weakly, by about 0.6 eV for each Yb atom beyond its usual error, and divalent YbCl₂ by 0.4, in our tests against measurement. It also puts Yb's filled 4f levels too high, which narrows the gap of a compound of divalent Yb or closes it.", "r²SCAN can give a metal moments that are too large, or that the real one lacks, and can choose the wrong order.", "r²SCAN's large moments on Mn made several metals' volumes over 5% too large in our tests."], "caution": "Some of these results are doubtful; see the notes after them.", "values": {"formation_energy_eV_per_atom": -0.613, "energy_above_hull_meV_per_atom": 17, "cohesive_energy_eV_per_atom": 3.66, "band_gap_eV": 0.0, "states_at_fermi_level_per_eV_per_atom": 1.06, "unenhanced_sommerfeld_coefficient_mJ_per_K2_per_mol_of_atoms": 2.51, "density_g_per_cm3": 8.36, "volume_Å3_per_atom": 19.9, "magnetic_order": "antiferromagnetic", "kind_of_order_is_decided_in_this_method": false, "net_moment_μB_per_formula_unit": 0.0, "formation_energy_with_spin_orbit_eV_per_atom": -0.631, "band_gap_with_spin_orbit_eV": 0.0, "states_at_fermi_level_with_spin_orbit_per_eV_per_atom": null, "dimensions_of_bonding": 3, "is_polar": false, "nearest_neighbours_Å": {"Mn–Ge": 2.69, "Yb–Ge": 2.95}, "neighbours": {"Yb": "5 Ge (1 at 2.95 and 4 at 2.98 Å), 6 Mn (2 at 3.19 and 4 at 3.33 Å) and 4 Yb at 3.60 Å", "Mn": "4 Ge (2 at 2.69 and 2 at 2.72 Å), 2 Mn at 2.85 Å and 6 Yb (2 at 3.19 and 4 at 3.33 Å)", "Ge1": "6 Mn at 2.69 Å and 3 Yb at 2.95 Å", "Ge2": "3 Mn at 2.72 Å and 6 Yb at 2.98 Å"}, "lowest_mixture_of_other_formulas": [{"formula": "Yb5Ge4", "space_group": "Pnma", "share_of_atoms": 0.5, "formation_energy_eV_per_atom": -0.854, "structure_is_from": "the Materials Project"}, {"formula": "YbMn2Ge2", "space_group": "I4/mmm", "share_of_atoms": 0.278, "formation_energy_eV_per_atom": -0.552, "structure_is_from": "the Materials Project"}, {"formula": "Mn", "share_of_atoms": 0.222}], "energy_above_that_mixture_meV_per_atom": -33}, "measured": ["Measured at an unlisted temperature: a = 6.910 Å and c = 4.174 Å (Fornasini et al., Journal of Alloys and Compounds 335, 120, 2002; COD 1531474). The relaxed volume is 3.8% larger. In the measured cell, the relaxed fractional coordinates put every atom within 0.02 Å of its measured place.", "Measured: volume 19.18 Å³/atom (diffraction)."], "structure": {"cell": {"a": 6.968, "c": 4.261}, "sites": [["Yb", "3f", 0.4233, 0, 0], ["Mn", "3g", 0.7636, 0, 0.5], ["Ge", "1a", 0, 0, 0], ["Ge", "2d", "1/3", "2/3", 0.5]], "relaxed_in": "r²SCAN", "before_relaxation": {"source": "a measured one from the Crystallography Open Database", "space_group": "P-62m", "cell": {"a": 6.91, "c": 4.174}, "sites": [["Yb", "3f", 0.4213, 0, 0], ["Mn", "3g", 0.7653, 0, 0.5], ["Ge", "1a", 0, 0, 0], ["Ge", "2d", "1/3", "2/3", 0.5]]}}, "notes_on_the_results": {"notes": ["The values with spin–orbit coupling rest on a further run, with no atom moved and the spins started along c. All the others leave it out. In our tests on six compounds, our DFT code and VASP differed by 0.01 eV per atom on average in the coupling's effect on the formation energy. The states vary steeply with energy near the Fermi level, so their average can be far from the density at that level itself.", "The crystal lies 17 meV per atom above another structure of this formula, a measured one (COD 1531477) in space group Pnma. That structure has a formation energy of −0.630 eV per atom and 20.0 Å³ per atom, and is listed with 12 atoms in its primitive cell. On its own mesh of k-points, that structure's gap is zero in r²SCAN.", "The relaxed crystal is itself among the listed phases, one from the Materials Project, and the Materials Project or the COD lists a sample in its space group.", "The magnetic order is undecided, since the lowest states are too close to rank with confidence.", "In its magnetic order, a distortion strains the crystal by up to 0.4% and shifts atoms by up to 0.02 Å, which is averaged out in the structure that is given."]}, "run_times": {"relaxation_and_ground_state": ["Our DFT code, r²SCAN single point, 4 runs (9 atoms, spin-polarised): from 18 s (96 k-points) to 72 s (588 k-points) on 4 vCPUs (AMD EPYC), summing to 2.4 min.", "Our DFT code, r²SCAN single point, 11 runs (spin-polarised): from 16 s (9 atoms, 324 k-points, light settings) to 79 s (18 atoms, 288 k-points) on 16 vCPUs (AMD EPYC), summing to 6.3 min.", "Our DFT code, r²SCAN relaxation, 4 runs (spin-polarised): from 16 s (9 atoms, 243 k-points, 4 steps) to 47 s (18 atoms, 112 k-points, 6 steps) on 16 vCPUs (AMD EPYC), summing to 2.1 min.", "Our DFT code, r²SCAN single point with band energies (18 atoms, 288 k-points, bands at 182 k-points, spin-polarised): 2.7 min on 16 vCPUs (AMD EPYC).", "Our DFT code, r²SCAN single point with density of states (18 atoms, 72 k-points, 576-point k-mesh for the density of states, spin-polarised): 82 s on 16 vCPUs (AMD EPYC).", "Our DFT code, r²SCAN+SOC single point with density of states (18 atoms, 72 k-points, 576-point k-mesh for the density of states): 3.3 min on 16 vCPUs (AMD EPYC).", "Together these used 4.4 vCPU-hours."]}}